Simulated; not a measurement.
{"formula": "FeRuO4", "space_group": "P2_1/c", "property": "surface energy and band edges", "of": {"face": "(1 1 -1)", "terminations": ["O, with FeRuO2 at 1.27 Å beneath it as cut", "O, with FeRuO2 at 1.26 Å beneath it as cut"]}, "method": {"name": "r²SCAN on a slab, with HSE06 for the band edges that are marked so", "program": "dft", "known_error": "Magnets with a gap are untested, and on ten faces of other crystals ionisation energies were on average 0.8 eV too low in r²SCAN and 0.4 eV off in HSE06, and up to 1.7 and 1.1 too low."}, "notes": ["The slab was started in the crystal's magnetic order, and no other was tried at the face.", "The band edges given are the crystal's own.", "The surface stress is rough: in our test on one face of a metal, it went from 0.8 to 1.9 N/m with the mesh and the thickness.", "The moments are sizes, for each element's outermost atoms, however deep those lie. Each is within a sphere whose radius is about 0.4 of its atom's shortest bond, so a change in that bond at the face changes the value by that alone.", "The cut breaks 5.2 Fe–O (1.91 to 2.00 Å) and 5.2 Ru–O (1.93 to 1.94 Å) bonds per nm², for the two new faces together.", "The slab's two sides differ, so its energy and stress are their means, and any pair of numbers is in the order of the terminations.", "The slab's atoms weren't shaken in DFT, so any distortion that orders the orbitals at the face may have been missed. In our tests with a U on six faces whose ions have a choice of orbitals, shaking lowered two surface energies, by 12 and 23%.", "The slab is bare and stoichiometric. A learned potential (PET-OMat) chose its cut and starting positions, from which r²SCAN relaxed it, with its middle held. A reconstruction may have been missed.", "The remaining notes are on the crystal's structure and ground state.", "r²SCAN can choose the wrong magnetic order, or give one to a crystal that really has none."], "caution": "Some of these results are doubtful; see the notes after them.", "values": {"mean_surface_energy_J_per_m2": 1.01, "ionisation_energy_eV": [6.6, 6.71], "electron_affinity_eV": [6.28, 6.38], "ionisation_energy_hse06_eV": [7.65, 8.24], "electron_affinity_hse06_eV": [6.03, 6.62], "work_function_eV": [6.42, 6.53], "mean_tensile_surface_stress_averaged_over_directions_N_per_m": 1.8, "outer_atoms_move_out_from_slab_middle_A": [{"O": -0.06}, {"O": 0.0}], "moment_within_spheres_of_topmost_atoms_μB": [{"Fe": {"least": 3.13, "greatest": 3.57}, "Ru": 1.15}, {"Fe": 3.58, "Ru": 1.14}], "their_moment_within_spheres_in_the_crystal_μB": [{"Fe": 3.61, "Ru": 1.23}, {"Fe": 3.61, "Ru": 1.23}]}, "structure": {"cell": {"a": 5.459, "b": 4.518, "c": 5.473, "beta": 113.12}, "sites": [["Fe", "2a", 0, 0, 0], ["Ru", "2d", 0.5, 0, 0.5], ["O", "4e", 0.1606, 0.1985, 0.3542], ["O", "4e", 0.348, 0.7096, 0.6601]], "relaxed_in": "r²SCAN", "starting_structure": "a calculated one from the Alexandria database", "slab": {"atoms": 144, "thickness_A": 19.3, "surface_cell": {"a": 7.09, "b": 11.1, "gamma": 79.7}}}, "ground_state": {"method": "r²SCAN", "program": "dft", "energy_above_hull_meV_per_atom": 0, "magnetic_order": "antiferromagnetic"}, "notes_on_the_results": {"notes": ["The slab has no gap. That may be because its faces have states of their own or charge passes between them, but also because its d or f electrons have filled other orbitals than in the crystal, so all its values are doubtful.", "HSE06 was run on a mesh that is coarse for a slab with no gap, so its band edges are less sure.", "HSE06 changes the step in potential across the face by 0.6 eV, far more than usual, so its band edges are less sure.", "In r²SCAN+U (U = 2.5 eV on Fe) the crystal has a gap of 0.40 eV. Here it's relaxed and cut without the U, which our slabs keep only for closed shells, or for magnets with a clear gap. The slab's d or f electrons may still have settled in other orbitals than the crystal's, which isn't checked directly.", "Another cut of this face gives 1.07 J/m², as the mean of its two sides.", "The remaining notes are on the crystal's structure and ground state.", "In its magnetic order, a distortion shifts atoms by up to 0.05 Å, which is averaged out in the structure that is given.", "Without a U, the gap in r²SCAN of a compound with moments on an open d shell can be several times too narrow.", "The ground state leaves out spin–orbit coupling, which is strong on Ru, and can change or remove the moments, and with them the order and any gap."]}, "run_times": {"this_property": ["The learned potential PET-OMat, first guess at the structure, which DFT may not use (24 atoms): 9 s on 4 vCPUs (Intel Xeon).", "The learned potential PET-OMat, screening and relaxations of candidate slabs, 4 runs: from 86 s (at most 96 atoms, 1 face) to 5.2 min (at most 96 atoms, 10 faces) on 16 vCPUs (Intel Xeon), summing to 12 min.", "r²SCAN single point, 22 runs (spin-polarised): from 30 s (24 atoms, 168 k-points) to 15 min (96 atoms, 40 k-points, cell with vacuum) on 16 vCPUs, summing to 80 min.", "r²SCAN single point, 4 runs (144 atoms, 40 k-points, spin-polarised, cell with vacuum): 11 to 29 min each on 32 vCPUs (Intel Xeon), summing to 79 min.", "r²SCAN relaxation in a fixed cell, 12 runs (spin-polarised, cell with vacuum): from 1.7 min (72 atoms, 10 k-points, 7 steps) to 23 min (96 atoms, 24 k-points, 8 steps) on 16 vCPUs, summing to 75 min.", "r²SCAN relaxation in a fixed cell, 2 runs (144 atoms, 24 k-points, spin-polarised, cell with vacuum): 22 min (7 steps) and 34 min (16 steps) on 32 vCPUs (Intel Xeon).", "HSE06 single point with band energies (24 atoms, 32 k-points, bands at 7 k-points, spin-polarised): 1.9 min on 16 vCPUs (Intel Xeon).", "r²SCAN single point with band energies (24 atoms, 32 k-points, bands at 1 k-point, spin-polarised): 23 s on 4 vCPUs (Intel Xeon).", "r²SCAN single point with band energies, 5 runs (spin-polarised): from 23 s (24 atoms, 105 k-points, bands at 1 k-point) to 15 min (120 atoms, 21 k-points, bands at 18 k-points, cell with vacuum) on 16 vCPUs, summing to 38 min.", "HSE06 single point (96 atoms, 6 k-points, spin-polarised, cell with vacuum): 7.1 min on 32 vCPUs (AMD EPYC).", "HSE06 single point, 5 runs (spin-polarised, cell with vacuum): from 6.0 min (48 atoms, 12 k-points) to 20 min (72 atoms, 8 k-points) on 16 vCPUs, summing to 61 min.", "Together these used 148 vCPU-hours.", "These runs were for 6 cuts of its faces together."]}}